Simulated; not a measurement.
{"material": "amorphous Tm₀.₇Sc₀.₃O₁.₅ on GaN", "family": "amorphous insulators on GaN and silicon carbide", "design": {"channel": "GaN", "host": "Tm", "guest": "Sc", "share": 0.3, "nitrogen": 0}, "what": "one periodic stack of amorphous Tm₀.₇Sc₀.₃O₁.₅ and GaN(0001), with two interfaces", "formula": "Ga120Sc12Tm28H18N120O69", "method": "Quenched from the melt with the learned potential PET-MAD, and partly relaxed in r²SCAN (our DFT code) with the channel's inner planes held. The barriers use this stack's line-up, HSE06 edges for the channel, and dielectric-dependent PBE0 edges for the vibrating glass. The channel is two mirrored halves, whose backs are capped with hydrogen and face each other across a gap.", "check_against_measurements": {"summary": "Barriers for holes were compared with 18 photoemission values from three groups, mostly of simple oxides on GaN. A change of insulator within one group's values was 0.63 eV off, against 1.03 eV for predicting no change, but among the metal oxides alone it was hardly better than predicting no change. Barriers for electrons failed the same check (1.6 eV off, no better than no change), and oxynitrides, the interface's own dipole and the other properties are unchecked.", "properties": {"barrier for holes": {"bar": "missed, with an error in a change of 0.63 eV, where 0.5 was allowed and predicting no change gives 1.03", "least_change_taken_as_resolved": "0.65 eV"}}, "failed": {"barrier for electrons": "an error in a change of 1.63 eV, against a bar of 0.50 and 1.60 for predicting no change"}}, "known_limit": "Against 12 measured cases on GaN and SiC, ten of this method's conduction edges were within about 0.8 eV, as often high as low. MgO's was about 3 eV too low, and that of an oxide of Al and Ti 1.5 eV too high. So a change in the barrier for electrons between insulators was no better than predicting none. Where our DFT code holds a lanthanide's 4f shell in the core, it uses pslibrary's PAW files with an added f projector. That projector was set by agreement with VASP, so a repeat in VASP isn't wholly independent.", "caveats": ["The learned potential treated Tm as Lu. DFT has Tm with its 4f shell in the core, so the edges leave out any 4f levels.", "By our own rule, a cell is partly crystallised if its cations' strongest Bragg peak is over half a perfect crystal's. Glassy ones have 0.15 to 0.4 of it, and some lie between.", "The hybrid's gaps of these glasses can miss those of real films by about 2 eV either way. Silica's is 9.9 eV against a measured 8.9 (Afanas'ev and Stesmans, 2000), and MgO's barriers on GaN are 2.3 eV for holes and 0.1 for electrons, against a measured 1.2 and 2.8 (Supardan and colleagues, 2019)."], "quench_ps": 13.8, "partly_crystallised": false, "strongest_bragg_peak_of_the_cations": 0.473, "barriers_ev": {"electrons": 1.218, "holes": 1.482}, "r2scan_gap_at_one_k_point_ev": 2.013, "largest_force_left_ev_angstrom": 0.06, "structure_from_learned_potential": {"lattice_angstrom": [[9.567, 5.524, 0.0], [-9.567, 5.524, 0.0], [0.0, 0.0, 44.916]], "sites_fractional": [["Ga", 0.0037, 0.5026, 0.6231], ["Ga", 0.1675, 0.8362, 0.6255], ["Ga", 0.999, 0.0008, 0.6248], ["Ga", 0.1708, 0.3383, 0.6243], ["Ga", 0.3367, 0.6721, 0.6249], ["Ga", 0.3344, 0.1681, 0.6244], ["Ga", 0.5035, 0.5042, 0.6236], ["Ga", 0.6679, 0.834, 0.6255], ["Ga", 0.5015, 0.001, 0.625], ["Ga", 0.6684, 0.3346, 0.6216], ["Ga", 0.835, 0.6716, 0.6234], ["Ga", 0.8378, 0.1695, 0.6236], ["N", 0.1694, 0.6707, 0.6105], ["N", 0.335, 0.0019, 0.611], ["N", 0.1681, 0.1693, 0.6109], ["N", 0.3357, 0.5049, 0.6104], ["N", 0.5014, 0.8362, 0.6103], ["N", 0.5001, 0.334, 0.6099], ["N", 0.6685, 0.6689, 0.6096], ["N", 0.8341, 0.0013, 0.6104], ["N", 0.668, 0.1665, 0.61], ["N", 0.8363, 0.5029, 0.6099], ["N", 0.0034, 0.8372, 0.6101], ["N", 0.0043, 0.3367, 0.6097], ["Ga", 0.1676, 0.6677, 0.5669], ["Ga", 0.3335, 0.0, 0.5672], ["Ga", 0.1667, 0.1669, 0.5671], ["Ga", 0.3336, 0.5009, 0.5669], ["Ga", 0.5003, 0.8337, 0.567], ["Ga", 0.4994, 0.3333, 0.5665], ["Ga", 0.6669, 0.6672, 0.5666], ["Ga", 0.8332, 0.9996, 0.567], ["Ga", 0.6665, 0.1658, 0.5665], ["Ga", 0.8341, 0.5008, 0.5664], ["Ga", 0.0009, 0.8341, 0.5669], ["Ga", 0.0007, 0.3336, 0.5664], ["N", 0.0, 0.5, 0.5526], ["N", 0.1667, 0.8333, 0.5526], ["N", 0.0, 0.0, 0.5526], ["N", 0.1667, 0.3333, 0.5526], ["N", 0.3333, 0.6667, 0.5526], ["N", 0.3333, 0.1667, 0.5526], ["N", 0.5, 0.5, 0.5526], ["N", 0.6667, 0.8333, 0.5526], ["N", 0.5, 0.0, 0.5526], ["N", 0.6667, 0.3333, 0.5526], ["N", 0.8333, 0.6667, 0.5526], ["N", 0.8333, 0.1667, 0.5526], ["Ga", 0.0, 0.5, 0.509], ["Ga", 0.1667, 0.8333, 0.509], ["Ga", 0.0, 0.0, 0.509], ["Ga", 0.1667, 0.3333, 0.509], ["Ga", 0.3333, 0.6667, 0.509], ["Ga", 0.3333, 0.1667, 0.509], ["Ga", 0.5, 0.5, 0.509], ["Ga", 0.6667, 0.8333, 0.509], ["Ga", 0.5, 0.0, 0.509], ["Ga", 0.6667, 0.3333, 0.509], ["Ga", 0.8333, 0.6667, 0.509], ["Ga", 0.8333, 0.1667, 0.509], ["N", 0.1667, 0.6667, 0.4948], ["N", 0.3333, 1.0, 0.4948], ["N", 0.1667, 0.1667, 0.4948], ["N", 0.3333, 0.5, 0.4948], ["N", 0.5, 0.8333, 0.4948], ["N", 0.5, 0.3333, 0.4948], ["N", 0.6667, 0.6667, 0.4948], ["N", 0.8333, 1.0, 0.4948], ["N", 0.6667, 0.1667, 0.4948], ["N", 0.8333, 0.5, 0.4948], ["N", 0.0, 0.8333, 0.4948], ["N", 1.0, 0.3333, 0.4948], ["Ga", 0.1667, 0.6667, 0.4512], ["Ga", 0.3333, 1.0, 0.4512], ["Ga", 0.1667, 0.1667, 0.4512], ["Ga", 0.3333, 0.5, 0.4512], ["Ga", 0.5, 0.8333, 0.4512], ["Ga", 0.5, 0.3333, 0.4512], ["Ga", 0.6667, 0.6667, 0.4512], ["Ga", 0.8333, 1.0, 0.4512], ["Ga", 0.6667, 0.1667, 0.4512], ["Ga", 0.8333, 0.5, 0.4512], ["Ga", 0.0, 0.8333, 0.4512], ["Ga", 1.0, 0.3333, 0.4512], ["N", 0.0, 0.5, 0.4369], ["N", 0.1667, 0.8333, 0.4369], ["N", 0.0, 0.0, 0.4369], ["N", 0.1667, 0.3333, 0.4369], ["N", 0.3333, 0.6667, 0.4369], ["N", 0.3333, 0.1667, 0.4369], ["N", 0.5, 0.5, 0.4369], ["N", 0.6667, 0.8333, 0.4369], ["N", 0.5, 0.0, 0.4369], ["N", 0.6667, 0.3333, 0.4369], ["N", 0.8333, 0.6667, 0.4369], ["N", 0.8333, 0.1667, 0.4369], ["Ga", 0.0, 0.5, 0.3934], ["Ga", 0.1667, 0.8333, 0.3934], ["Ga", 0.0, 0.0, 0.3934], ["Ga", 0.1667, 0.3333, 0.3934], ["Ga", 0.3333, 0.6667, 0.3934], ["Ga", 0.3333, 0.1667, 0.3934], ["Ga", 0.5, 0.5, 0.3934], ["Ga", 0.6667, 0.8333, 0.3934], ["Ga", 0.5, 0.0, 0.3934], ["Ga", 0.6667, 0.3333, 0.3934], ["Ga", 0.8333, 0.6667, 0.3934], ["Ga", 0.8333, 0.1667, 0.3934], ["N", 0.1667, 0.6667, 0.3791], ["N", 0.3333, 1.0, 0.3791], ["N", 0.1667, 0.1667, 0.3791], ["N", 0.3333, 0.5, 0.3791], ["N", 0.5, 0.8333, 0.3791], ["N", 0.5, 0.3333, 0.3791], ["N", 0.6667, 0.6667, 0.3791], ["N", 0.8333, 1.0, 0.3791], ["N", 0.6667, 0.1667, 0.3791], ["N", 0.8333, 0.5, 0.3791], ["N", 0.0, 0.8333, 0.3791], ["N", 1.0, 0.3333, 0.3791], ["H", 0.3333, 1.0, 0.3564], ["H", 0.1667, 0.1667, 0.3564], ["H", 0.3333, 0.5, 0.3564], ["H", 0.5, 0.8333, 0.3564], ["H", 0.6667, 0.6667, 0.3564], ["H", 0.6667, 0.1667, 0.3564], ["H", 0.8333, 0.5, 0.3564], ["H", 0.0, 0.8333, 0.3564], ["H", 1.0, 0.3333, 0.3564], ["Ga", 0.0007, 0.4998, 0.0002], ["Ga", 0.1668, 0.8329, 0.0007], ["Ga", 0.001, 0.9995, 0.9997], ["Ga", 0.1686, 0.3359, 0.998], ["Ga", 0.3338, 0.665, 0.9987], ["Ga", 0.3332, 0.1691, 0.9996], ["Ga", 0.4975, 0.4985, 0.0014], ["Ga", 0.6647, 0.8307, 0.9994], ["Ga", 0.5004, 0.0006, 0.9998], ["Ga", 0.6635, 0.3315, 0.0002], ["Ga", 0.8316, 0.6671, 1.0], ["Ga", 0.8327, 0.1627, 0.0004], ["N", 0.1679, 0.6659, 0.0138], ["N", 0.3332, 0.0012, 0.0141], ["N", 0.1659, 0.1681, 0.0138], ["N", 0.3316, 0.4997, 0.0147], ["N", 0.499, 0.8328, 0.0139], ["N", 0.4988, 0.332, 0.0148], ["N", 0.6657, 0.6663, 0.0145], ["N", 0.8327, 0.997, 0.0143], ["N", 0.6672, 0.1663, 0.0141], ["N", 0.8327, 0.4997, 0.0142], ["N", 0.9993, 0.8326, 0.0141], ["N", 0.0001, 0.332, 0.0134], ["Ga", 0.1673, 0.6665, 0.0575], ["Ga", 0.3336, 0.0005, 0.0576], ["Ga", 0.1668, 0.1673, 0.0573], ["Ga", 0.3326, 0.4999, 0.0577], ["Ga", 0.4998, 0.833, 0.0573], ["Ga", 0.4998, 0.3329, 0.058], ["Ga", 0.6667, 0.6669, 0.0578], ["Ga", 0.8332, 0.9994, 0.0576], ["Ga", 0.6668, 0.1666, 0.0576], ["Ga", 0.8334, 0.5001, 0.0576], ["Ga", 0.9999, 0.8334, 0.0577], ["Ga", 0.0006, 0.3331, 0.0573], ["N", 0.0, 0.5, 0.0721], ["N", 0.1667, 0.8333, 0.0721], ["N", 0.0, 0.0, 0.0721], ["N", 0.1667, 0.3333, 0.0721], ["N", 0.3333, 0.6667, 0.0721], ["N", 0.3333, 0.1667, 0.0721], ["N", 0.5, 0.5, 0.0721], ["N", 0.6667, 0.8333, 0.0721], ["N", 0.5, 0.0, 0.0721], ["N", 0.6667, 0.3333, 0.0721], ["N", 0.8333, 0.6667, 0.0721], ["N", 0.8333, 0.1667, 0.0721], ["Ga", 0.0, 0.5, 0.1156], ["Ga", 0.1667, 0.8333, 0.1156], ["Ga", 0.0, 0.0, 0.1156], ["Ga", 0.1667, 0.3333, 0.1156], ["Ga", 0.3333, 0.6667, 0.1156], ["Ga", 0.3333, 0.1667, 0.1156], ["Ga", 0.5, 0.5, 0.1156], ["Ga", 0.6667, 0.8333, 0.1156], ["Ga", 0.5, 0.0, 0.1156], ["Ga", 0.6667, 0.3333, 0.1156], ["Ga", 0.8333, 0.6667, 0.1156], ["Ga", 0.8333, 0.1667, 0.1156], ["N", 0.1667, 0.6667, 0.1299], ["N", 0.3333, 1.0, 0.1299], ["N", 0.1667, 0.1667, 0.1299], ["N", 0.3333, 0.5, 0.1299], ["N", 0.5, 0.8333, 0.1299], ["N", 0.5, 0.3333, 0.1299], ["N", 0.6667, 0.6667, 0.1299], ["N", 0.8333, 1.0, 0.1299], ["N", 0.6667, 0.1667, 0.1299], ["N", 0.8333, 0.5, 0.1299], ["N", 0.0, 0.8333, 0.1299], ["N", 1.0, 0.3333, 0.1299], ["Ga", 0.1667, 0.6667, 0.1735], ["Ga", 0.3333, 1.0, 0.1735], ["Ga", 0.1667, 0.1667, 0.1735], ["Ga", 0.3333, 0.5, 0.1735], ["Ga", 0.5, 0.8333, 0.1735], ["Ga", 0.5, 0.3333, 0.1735], ["Ga", 0.6667, 0.6667, 0.1735], ["Ga", 0.8333, 1.0, 0.1735], ["Ga", 0.6667, 0.1667, 0.1735], ["Ga", 0.8333, 0.5, 0.1735], ["Ga", 0.0, 0.8333, 0.1735], ["Ga", 1.0, 0.3333, 0.1735], ["N", 0.0, 0.5, 0.1877], ["N", 0.1667, 0.8333, 0.1877], ["N", 0.0, 0.0, 0.1877], ["N", 0.1667, 0.3333, 0.1877], ["N", 0.3333, 0.6667, 0.1877], ["N", 0.3333, 0.1667, 0.1877], ["N", 0.5, 0.5, 0.1877], ["N", 0.6667, 0.8333, 0.1877], ["N", 0.5, 0.0, 0.1877], ["N", 0.6667, 0.3333, 0.1877], ["N", 0.8333, 0.6667, 0.1877], ["N", 0.8333, 0.1667, 0.1877], ["Ga", 0.0, 0.5, 0.2313], ["Ga", 0.1667, 0.8333, 0.2313], ["Ga", 0.0, 0.0, 0.2313], ["Ga", 0.1667, 0.3333, 0.2313], ["Ga", 0.3333, 0.6667, 0.2313], ["Ga", 0.3333, 0.1667, 0.2313], ["Ga", 0.5, 0.5, 0.2313], ["Ga", 0.6667, 0.8333, 0.2313], ["Ga", 0.5, 0.0, 0.2313], ["Ga", 0.6667, 0.3333, 0.2313], ["Ga", 0.8333, 0.6667, 0.2313], ["Ga", 0.8333, 0.1667, 0.2313], ["N", 0.1667, 0.6667, 0.2455], ["N", 0.3333, 1.0, 0.2455], ["N", 0.1667, 0.1667, 0.2455], ["N", 0.3333, 0.5, 0.2455], ["N", 0.5, 0.8333, 0.2455], ["N", 0.5, 0.3333, 0.2455], ["N", 0.6667, 0.6667, 0.2455], ["N", 0.8333, 1.0, 0.2455], ["N", 0.6667, 0.1667, 0.2455], ["N", 0.8333, 0.5, 0.2455], ["N", 0.0, 0.8333, 0.2455], ["N", 1.0, 0.3333, 0.2455], ["H", 0.3333, 1.0, 0.2682], ["H", 0.1667, 0.1667, 0.2682], ["H", 0.3333, 0.5, 0.2682], ["H", 0.5, 0.8333, 0.2682], ["H", 0.6667, 0.6667, 0.2682], ["H", 0.6667, 0.1667, 0.2682], ["H", 0.8333, 0.5, 0.2682], ["H", 0.0, 0.8333, 0.2682], ["H", 1.0, 0.3333, 0.2682], ["O", 0.7066, 0.9572, 0.8359], ["Tm", 0.6202, 0.2558, 0.824], ["O", 0.1507, 0.0072, 0.7142], ["Tm", 0.5102, 0.3393, 0.6902], ["O", 0.1764, 0.5056, 0.7183], ["Tm", 0.2787, 0.6704, 0.7567], ["O", 0.6679, 0.8429, 0.9582], ["O", 0.6867, 0.4842, 0.7186], ["O", 0.1907, 0.3504, 0.9569], ["O", 0.2141, 0.0405, 0.8982], ["O", 0.3688, 0.8959, 0.901], ["O", 0.0741, 0.6114, 0.7705], ["Tm", 0.3587, 0.5216, 0.6925], ["O", 0.3532, 0.35, 0.7197], ["O", 0.634, 0.6103, 0.7823], ["O", 0.3571, 0.3449, 0.7823], ["Tm", 0.6256, 0.7308, 0.8796], ["Tm", 0.5352, 0.8516, 0.6947], ["O", 0.8302, 0.1549, 0.9585], ["O", 0.5625, 0.0922, 0.8558], ["O", 0.1066, 0.496, 0.8534], ["Tm", 0.3288, 0.9992, 0.6984], ["O", 0.85, 0.1982, 0.664], ["O", 0.9095, 0.5646, 0.823], ["O", 0.8269, 0.7753, 0.8612], ["Tm", 0.7419, 0.1006, 0.8717], ["O", 0.3407, 0.8261, 0.839], ["O", 0.0425, 0.1392, 0.7769], ["Sc", 0.3628, 0.5074, 0.9338], ["O", 0.4121, 0.6642, 0.8987], ["O", 0.4614, 0.7387, 0.788], ["O", 0.8411, 0.3463, 0.7125], ["O", 0.0104, 0.5072, 0.6651], ["Tm", 0.8812, 0.4863, 0.7501], ["Sc", 0.6631, 0.5023, 0.9383], ["Tm", 0.9517, 0.8314, 0.6986], ["O", 0.0666, 0.677, 0.8904], ["O", 0.3233, 0.1646, 0.9585], ["Tm", 0.2138, 0.1752, 0.8158], ["O", 0.4914, 0.4873, 0.6641], ["Sc", 0.6842, 0.1757, 0.6875], ["Tm", 0.1667, 0.1733, 0.9321], ["O", 0.8448, 0.6736, 0.6641], ["O", 0.49, 0.9971, 0.9588], ["O", 0.2727, 0.35, 0.8997], ["O", 0.674, 0.3544, 0.7755], ["Tm", 0.6648, 0.1576, 0.7563], ["O", 0.2164, 0.4839, 0.7845], ["Tm", 0.8317, 0.3281, 0.9374], ["Tm", 0.4957, 0.8402, 0.9328], ["Tm", 0.5466, 0.4235, 0.7567], ["O", 0.5258, 0.172, 0.7176], ["O", 0.6622, 0.3351, 0.9589], ["Tm", 0.0176, 0.9657, 0.8695], ["O", 0.3206, 0.8174, 0.7187], ["O", 0.8881, 0.2961, 0.7723], ["O", 0.1625, 0.8296, 0.9593], ["Sc", 0.632, 0.7702, 0.7607], ["O", 0.6958, 0.0423, 0.718], ["O", 0.8115, 0.4892, 0.9124], ["O", 0.9822, 0.0994, 0.9012], ["O", 0.5091, 0.0086, 0.6671], ["Sc", 0.5202, 0.9106, 0.8171], ["O", 0.6718, 0.3357, 0.6633], ["O", 0.0048, 0.0006, 0.6657], ["O", 0.8365, 0.2691, 0.8329], ["O", 0.653, 0.8215, 0.6651], ["Tm", 0.3355, 0.0071, 0.861], ["O", 0.5714, 0.542, 0.9032], ["Sc", 0.8793, 0.0456, 0.7406], ["O", 0.4098, 0.2142, 0.8387], ["O", 0.8159, 0.8511, 0.7315], ["Sc", 0.3935, 0.5225, 0.8077], ["Sc", 0.0061, 0.3403, 0.6907], ["O", 0.5396, 0.5938, 0.8415], ["Tm", 0.2578, 0.6951, 0.8761], ["O", 0.484, 0.6813, 0.7277], ["Sc", 0.1639, 0.6741, 0.691], ["Tm", 0.4527, 0.3967, 0.8672], ["Tm", 0.9984, 0.6658, 0.9351], ["Sc", 0.1568, 0.1568, 0.6883], ["O", 0.1757, 0.8352, 0.667], ["O", 0.2772, 0.3729, 0.8385], ["O", 0.0358, 0.2038, 0.7165], ["Tm", 0.8728, 0.1213, 0.8076], ["O", 0.3355, 0.6769, 0.6669], ["O", 0.3327, 0.165, 0.6667], ["O", 0.5386, 0.0695, 0.7932], ["O", 0.7319, 0.9838, 0.773], ["Tm", 0.1836, 0.3241, 0.7532], ["Sc", 0.8353, 0.9995, 0.9379], ["Tm", 0.0239, 0.4699, 0.808], ["O", 0.155, 0.9795, 0.8359], ["O", 0.9955, 0.4994, 0.9586], ["Tm", 0.0946, 0.3095, 0.8725], ["O", 0.8922, 0.2994, 0.8928], ["O", 0.4991, 0.4949, 0.9605], ["Tm", 0.7538, 0.6222, 0.827], ["O", 0.6833, 0.9303, 0.9025], ["O", 0.6701, 0.435, 0.8519], ["O", 0.1741, 0.3431, 0.6663], ["O", 0.9838, 0.6518, 0.7132], ["Sc", 0.8341, 0.5117, 0.6852], ["O", 0.3492, 0.6597, 0.9576], ["Tm", 0.899, 0.4859, 0.8699], ["O", 0.0223, 0.1357, 0.8413], ["O", 0.9995, 0.0081, 0.9584], ["O", 0.8262, 0.6632, 0.9584], ["Tm", 0.3194, 0.995, 0.9363]]}, "structure_after_r2scan": {"lattice_angstrom": [[9.567, 5.524, 0.0], [-9.567, 5.524, 0.0], [0.0, 0.0, 44.916]], "sites_fractional": [["Ga", 0.0023, 0.5001, 0.6232], ["Ga", 0.1659, 0.8338, 0.6256], ["Ga", 0.9976, 0.998, 0.6246], ["Ga", 0.1689, 0.3352, 0.6242], ["Ga", 0.3355, 0.6698, 0.6249], ["Ga", 0.3328, 0.165, 0.6244], ["Ga", 0.5024, 0.5023, 0.6235], ["Ga", 0.668, 0.8325, 0.6257], ["Ga", 0.5002, 0.9989, 0.6253], ["Ga", 0.6676, 0.332, 0.6217], ["Ga", 0.8338, 0.6691, 0.6234], ["Ga", 0.8359, 0.1667, 0.6237], ["N", 0.1683, 0.6686, 0.6106], ["N", 0.3339, 0.9993, 0.611], ["N", 0.167, 0.167, 0.6108], ["N", 0.3342, 0.5025, 0.6104], ["N", 0.5008, 0.8344, 0.6106], ["N", 0.4992, 0.3318, 0.6101], ["N", 0.6676, 0.6671, 0.6096], ["N", 0.8336, 0.9997, 0.6103], ["N", 0.6666, 0.164, 0.6101], ["N", 0.8352, 0.5005, 0.6099], ["N", 0.0022, 0.8346, 0.6101], ["N", 0.0026, 0.3342, 0.6098], ["Ga", 0.1674, 0.6675, 0.567], ["Ga", 0.3335, 0.9996, 0.5672], ["Ga", 0.1665, 0.1666, 0.5671], ["Ga", 0.3333, 0.5007, 0.5669], ["Ga", 0.5003, 0.8336, 0.5672], ["Ga", 0.4993, 0.333, 0.5666], ["Ga", 0.6669, 0.6672, 0.5667], ["Ga", 0.8331, 0.9995, 0.567], ["Ga", 0.6663, 0.1654, 0.5666], ["Ga", 0.834, 0.5006, 0.5665], ["Ga", 0.0008, 0.8338, 0.5669], ["Ga", 0.0005, 0.3334, 0.5666], ["N", 0.0, 0.5, 0.5526], ["N", 0.1667, 0.8333, 0.5526], ["N", 0.0, 0.0, 0.5526], ["N", 0.1667, 0.3333, 0.5526], ["N", 0.3333, 0.6667, 0.5526], ["N", 0.3333, 0.1667, 0.5526], ["N", 0.5, 0.5, 0.5526], ["N", 0.6667, 0.8333, 0.5526], ["N", 0.5, 0.0, 0.5526], ["N", 0.6667, 0.3333, 0.5526], ["N", 0.8333, 0.6667, 0.5526], ["N", 0.8333, 0.1667, 0.5526], ["Ga", 0.0, 0.5, 0.509], ["Ga", 0.1667, 0.8333, 0.509], ["Ga", 0.0, 0.0, 0.509], ["Ga", 0.1667, 0.3333, 0.509], ["Ga", 0.3333, 0.6667, 0.509], ["Ga", 0.3333, 0.1667, 0.509], ["Ga", 0.5, 0.5, 0.509], ["Ga", 0.6667, 0.8333, 0.509], ["Ga", 0.5, 0.0, 0.509], ["Ga", 0.6667, 0.3333, 0.509], ["Ga", 0.8333, 0.6667, 0.509], ["Ga", 0.8333, 0.1667, 0.509], ["N", 0.1667, 0.6667, 0.4948], ["N", 0.3333, 1.0, 0.4948], ["N", 0.1667, 0.1667, 0.4948], ["N", 0.3333, 0.5, 0.4948], ["N", 0.5, 0.8333, 0.4948], ["N", 0.5, 0.3333, 0.4948], ["N", 0.6667, 0.6667, 0.4948], ["N", 0.8333, 1.0, 0.4948], ["N", 0.6667, 0.1667, 0.4948], ["N", 0.8333, 0.5, 0.4948], ["N", 0.0, 0.8333, 0.4948], ["N", 1.0, 0.3333, 0.4948], ["Ga", 0.1667, 0.6667, 0.4512], ["Ga", 0.3333, 1.0, 0.4512], ["Ga", 0.1667, 0.1667, 0.4512], ["Ga", 0.3333, 0.5, 0.4512], ["Ga", 0.5, 0.8333, 0.4512], ["Ga", 0.5, 0.3333, 0.4512], ["Ga", 0.6667, 0.6667, 0.4512], ["Ga", 0.8333, 1.0, 0.4512], ["Ga", 0.6667, 0.1667, 0.4512], ["Ga", 0.8333, 0.5, 0.4512], ["Ga", 0.0, 0.8333, 0.4512], ["Ga", 1.0, 0.3333, 0.4512], ["N", 0.0, 0.5, 0.4369], ["N", 0.1667, 0.8333, 0.4369], ["N", 0.0, 0.0, 0.4369], ["N", 0.1667, 0.3333, 0.4369], ["N", 0.3333, 0.6667, 0.4369], ["N", 0.3333, 0.1667, 0.4369], ["N", 0.5, 0.5, 0.4369], ["N", 0.6667, 0.8333, 0.4369], ["N", 0.5, 0.0, 0.4369], ["N", 0.6667, 0.3333, 0.4369], ["N", 0.8333, 0.6667, 0.4369], ["N", 0.8333, 0.1667, 0.4369], ["Ga", 0.0, 0.5, 0.3934], ["Ga", 0.1667, 0.8333, 0.3934], ["Ga", 0.0, 0.0, 0.3934], ["Ga", 0.1667, 0.3333, 0.3934], ["Ga", 0.3333, 0.6667, 0.3934], ["Ga", 0.3333, 0.1667, 0.3934], ["Ga", 0.5, 0.5, 0.3934], ["Ga", 0.6667, 0.8333, 0.3934], ["Ga", 0.5, 0.0, 0.3934], ["Ga", 0.6667, 0.3333, 0.3934], ["Ga", 0.8333, 0.6667, 0.3934], ["Ga", 0.8333, 0.1667, 0.3934], ["N", 0.1667, 0.6667, 0.3791], ["N", 0.3333, 1.0, 0.3791], ["N", 0.1667, 0.1667, 0.3791], ["N", 0.3333, 0.5, 0.3791], ["N", 0.5, 0.8333, 0.3791], ["N", 0.5, 0.3333, 0.3791], ["N", 0.6667, 0.6667, 0.3791], ["N", 0.8333, 1.0, 0.3791], ["N", 0.6667, 0.1667, 0.3791], ["N", 0.8333, 0.5, 0.3791], ["N", 0.0, 0.8333, 0.3791], ["N", 1.0, 0.3333, 0.3791], ["H", 0.3333, 1.0, 0.3564], ["H", 0.1667, 0.1667, 0.3564], ["H", 0.3333, 0.5, 0.3564], ["H", 0.5, 0.8333, 0.3564], ["H", 0.6667, 0.6667, 0.3564], ["H", 0.6667, 0.1667, 0.3564], ["H", 0.8333, 0.5, 0.3564], ["H", 0.0, 0.8333, 0.3564], ["H", 1.0, 0.3333, 0.3564], ["Ga", 0.0011, 0.5019, 0.0005], ["Ga", 0.1669, 0.8343, 0.0013], ["Ga", 0.001, 0.0009, 0.0002], ["Ga", 0.1693, 0.3375, 0.9984], ["Ga", 0.3345, 0.666, 0.9992], ["Ga", 0.3332, 0.1707, 0.9999], ["Ga", 0.4979, 0.5001, 0.0015], ["Ga", 0.6651, 0.8326, 0.0002], ["Ga", 0.501, 0.002, 0.0002], ["Ga", 0.6637, 0.3338, 0.0005], ["Ga", 0.8315, 0.6686, 0.0001], ["Ga", 0.8332, 0.1644, 0.0008], ["N", 0.1685, 0.6673, 0.0141], ["N", 0.3336, 0.0027, 0.0143], ["N", 0.166, 0.1695, 0.0141], ["N", 0.3324, 0.5009, 0.0149], ["N", 0.4991, 0.8341, 0.0143], ["N", 0.499, 0.3336, 0.015], ["N", 0.666, 0.6676, 0.0146], ["N", 0.8333, 0.9991, 0.0147], ["N", 0.6678, 0.1683, 0.0142], ["N", 0.8332, 0.5017, 0.0143], ["N", 0.9993, 0.8338, 0.0143], ["N", 0.0008, 0.3341, 0.0135], ["Ga", 0.1674, 0.6666, 0.0576], ["Ga", 0.3337, 0.0008, 0.0576], ["Ga", 0.1667, 0.1675, 0.0574], ["Ga", 0.3328, 0.5, 0.0578], ["Ga", 0.4997, 0.8332, 0.0575], ["Ga", 0.4997, 0.3331, 0.058], ["Ga", 0.6668, 0.667, 0.0578], ["Ga", 0.8333, 0.9997, 0.0578], ["Ga", 0.6667, 0.1668, 0.0577], ["Ga", 0.8333, 0.5004, 0.0576], ["Ga", 0.9996, 0.8334, 0.0577], ["Ga", 0.0007, 0.3335, 0.0573], ["N", 0.0, 0.5, 0.0721], ["N", 0.1667, 0.8333, 0.0721], ["N", 0.0, 0.0, 0.0721], ["N", 0.1667, 0.3333, 0.0721], ["N", 0.3333, 0.6667, 0.0721], ["N", 0.3333, 0.1667, 0.0721], ["N", 0.5, 0.5, 0.0721], ["N", 0.6667, 0.8333, 0.0721], ["N", 0.5, 0.0, 0.0721], ["N", 0.6667, 0.3333, 0.0721], ["N", 0.8333, 0.6667, 0.0721], ["N", 0.8333, 0.1667, 0.0721], ["Ga", 0.0, 0.5, 0.1156], ["Ga", 0.1667, 0.8333, 0.1156], ["Ga", 0.0, 0.0, 0.1156], ["Ga", 0.1667, 0.3333, 0.1156], ["Ga", 0.3333, 0.6667, 0.1156], ["Ga", 0.3333, 0.1667, 0.1156], ["Ga", 0.5, 0.5, 0.1156], ["Ga", 0.6667, 0.8333, 0.1156], ["Ga", 0.5, 0.0, 0.1156], ["Ga", 0.6667, 0.3333, 0.1156], ["Ga", 0.8333, 0.6667, 0.1156], ["Ga", 0.8333, 0.1667, 0.1156], ["N", 0.1667, 0.6667, 0.1299], ["N", 0.3333, 1.0, 0.1299], ["N", 0.1667, 0.1667, 0.1299], ["N", 0.3333, 0.5, 0.1299], ["N", 0.5, 0.8333, 0.1299], ["N", 0.5, 0.3333, 0.1299], ["N", 0.6667, 0.6667, 0.1299], ["N", 0.8333, 1.0, 0.1299], ["N", 0.6667, 0.1667, 0.1299], ["N", 0.8333, 0.5, 0.1299], ["N", 0.0, 0.8333, 0.1299], ["N", 1.0, 0.3333, 0.1299], ["Ga", 0.1667, 0.6667, 0.1735], ["Ga", 0.3333, 1.0, 0.1735], ["Ga", 0.1667, 0.1667, 0.1735], ["Ga", 0.3333, 0.5, 0.1735], ["Ga", 0.5, 0.8333, 0.1735], ["Ga", 0.5, 0.3333, 0.1735], ["Ga", 0.6667, 0.6667, 0.1735], ["Ga", 0.8333, 1.0, 0.1735], ["Ga", 0.6667, 0.1667, 0.1735], ["Ga", 0.8333, 0.5, 0.1735], ["Ga", 0.0, 0.8333, 0.1735], ["Ga", 1.0, 0.3333, 0.1735], ["N", 0.0, 0.5, 0.1877], ["N", 0.1667, 0.8333, 0.1877], ["N", 0.0, 0.0, 0.1877], ["N", 0.1667, 0.3333, 0.1877], ["N", 0.3333, 0.6667, 0.1877], ["N", 0.3333, 0.1667, 0.1877], ["N", 0.5, 0.5, 0.1877], ["N", 0.6667, 0.8333, 0.1877], ["N", 0.5, 0.0, 0.1877], ["N", 0.6667, 0.3333, 0.1877], ["N", 0.8333, 0.6667, 0.1877], ["N", 0.8333, 0.1667, 0.1877], ["Ga", 0.0, 0.5, 0.2313], ["Ga", 0.1667, 0.8333, 0.2313], ["Ga", 0.0, 0.0, 0.2313], ["Ga", 0.1667, 0.3333, 0.2313], ["Ga", 0.3333, 0.6667, 0.2313], ["Ga", 0.3333, 0.1667, 0.2313], ["Ga", 0.5, 0.5, 0.2313], ["Ga", 0.6667, 0.8333, 0.2313], ["Ga", 0.5, 0.0, 0.2313], ["Ga", 0.6667, 0.3333, 0.2313], ["Ga", 0.8333, 0.6667, 0.2313], ["Ga", 0.8333, 0.1667, 0.2313], ["N", 0.1667, 0.6667, 0.2455], ["N", 0.3333, 1.0, 0.2455], ["N", 0.1667, 0.1667, 0.2455], ["N", 0.3333, 0.5, 0.2455], ["N", 0.5, 0.8333, 0.2455], ["N", 0.5, 0.3333, 0.2455], ["N", 0.6667, 0.6667, 0.2455], ["N", 0.8333, 1.0, 0.2455], ["N", 0.6667, 0.1667, 0.2455], ["N", 0.8333, 0.5, 0.2455], ["N", 0.0, 0.8333, 0.2455], ["N", 1.0, 0.3333, 0.2455], ["H", 0.3333, 1.0, 0.2682], ["H", 0.1667, 0.1667, 0.2682], ["H", 0.3333, 0.5, 0.2682], ["H", 0.5, 0.8333, 0.2682], ["H", 0.6667, 0.6667, 0.2682], ["H", 0.6667, 0.1667, 0.2682], ["H", 0.8333, 0.5, 0.2682], ["H", 0.0, 0.8333, 0.2682], ["H", 1.0, 0.3333, 0.2682], ["O", 0.6922, 0.9452, 0.8382], ["Tm", 0.6238, 0.2579, 0.826], ["O", 0.1462, 0.0021, 0.7143], ["Tm", 0.5071, 0.3353, 0.6891], ["O", 0.1687, 0.4974, 0.7179], ["Tm", 0.2681, 0.6567, 0.7556], ["O", 0.6676, 0.8461, 0.9594], ["O", 0.6829, 0.4771, 0.7186], ["O", 0.1923, 0.3516, 0.9575], ["O", 0.2155, 0.043, 0.8988], ["O", 0.3641, 0.8918, 0.9017], ["O", 0.0666, 0.5991, 0.7708], ["Tm", 0.3506, 0.513, 0.6921], ["O", 0.3464, 0.3411, 0.7188], ["O", 0.6174, 0.5919, 0.7815], ["O", 0.3459, 0.3299, 0.7814], ["Tm", 0.6215, 0.7338, 0.878], ["Tm", 0.5316, 0.846, 0.6941], ["O", 0.8315, 0.1569, 0.9591], ["O", 0.5736, 0.1265, 0.8645], ["O", 0.1029, 0.4949, 0.853], ["Tm", 0.3246, 0.9942, 0.6986], ["O", 0.8441, 0.1912, 0.6643], ["O", 0.8923, 0.5432, 0.8212], ["O", 0.8226, 0.7685, 0.8606], ["Tm", 0.742, 0.1017, 0.8732], ["O", 0.3545, 0.8345, 0.84], ["O", 0.0308, 0.125, 0.7769], ["Sc", 0.3628, 0.5078, 0.9337], ["O", 0.4091, 0.6642, 0.8988], ["O", 0.4506, 0.7211, 0.7865], ["O", 0.8375, 0.3407, 0.7125], ["O", 0.0065, 0.5018, 0.6651], ["Tm", 0.8735, 0.4803, 0.7501], ["Sc", 0.6617, 0.5049, 0.9378], ["Tm", 0.9467, 0.8261, 0.6983], ["O", 0.0637, 0.6795, 0.8895], ["O", 0.3217, 0.166, 0.9591], ["Tm", 0.208, 0.1645, 0.8156], ["O", 0.4892, 0.486, 0.6639], ["Sc", 0.6812, 0.171, 0.6881], ["Tm", 0.1649, 0.1739, 0.9322], ["O", 0.8419, 0.6676, 0.664], ["O", 0.4904, 0.9973, 0.9593], ["O", 0.2686, 0.3498, 0.8996], ["O", 0.6685, 0.3448, 0.7757], ["Tm", 0.6566, 0.1505, 0.7572], ["O", 0.2083, 0.4711, 0.7839], ["Tm", 0.8307, 0.33, 0.9378], ["Tm", 0.4946, 0.839, 0.9331], ["Tm", 0.5348, 0.4032, 0.7559], ["O", 0.5195, 0.1696, 0.7185], ["O", 0.6625, 0.3397, 0.9594], ["Tm", 0.0161, 0.9583, 0.8702], ["O", 0.3142, 0.8109, 0.7186], ["O", 0.8784, 0.2764, 0.7722], ["O", 0.1614, 0.8313, 0.9601], ["Sc", 0.6241, 0.7541, 0.759], ["O", 0.6871, 0.0354, 0.719], ["O", 0.8116, 0.4916, 0.9126], ["O", 0.9798, 0.0968, 0.9014], ["O", 0.5048, 0.0051, 0.6675], ["Sc", 0.5184, 0.8913, 0.8144], ["O", 0.67, 0.3305, 0.6634], ["O", 0.0021, 0.995, 0.6654], ["O", 0.8374, 0.2578, 0.8336], ["O", 0.6594, 0.8258, 0.6653], ["Tm", 0.3431, 0.0117, 0.8622], ["O", 0.5668, 0.5445, 0.9029], ["Sc", 0.869, 0.0377, 0.7412], ["O", 0.4092, 0.214, 0.8377], ["O", 0.8099, 0.8438, 0.7316], ["Sc", 0.3881, 0.5108, 0.8062], ["Sc", 0.0009, 0.3335, 0.6906], ["O", 0.5325, 0.5905, 0.8404], ["Tm", 0.2565, 0.6948, 0.8756], ["O", 0.4765, 0.6732, 0.7264], ["Sc", 0.1591, 0.6697, 0.6904], ["Tm", 0.4478, 0.3954, 0.8671], ["Tm", 0.9975, 0.6699, 0.9349], ["Sc", 0.1521, 0.151, 0.6881], ["O", 0.1712, 0.8312, 0.6671], ["O", 0.2705, 0.3648, 0.8379], ["O", 0.0262, 0.1932, 0.7162], ["Tm", 0.8621, 0.1043, 0.8081], ["O", 0.3338, 0.6741, 0.6669], ["O", 0.3287, 0.1593, 0.6666], ["O", 0.5462, 0.0669, 0.7966], ["O", 0.7186, 0.9612, 0.7742], ["Tm", 0.173, 0.3101, 0.753], ["Sc", 0.8334, 0.9991, 0.9384], ["Tm", 0.015, 0.4536, 0.8079], ["O", 0.1567, 0.9742, 0.8373], ["O", 0.994, 0.5034, 0.959], ["Tm", 0.0903, 0.3045, 0.8719], ["O", 0.8962, 0.3036, 0.8934], ["O", 0.4998, 0.4972, 0.9608], ["Tm", 0.7463, 0.6161, 0.8259], ["O", 0.682, 0.9274, 0.9034], ["O", 0.6654, 0.4379, 0.853], ["O", 0.1686, 0.3363, 0.6662], ["O", 0.9796, 0.6465, 0.7133], ["Sc", 0.8311, 0.5064, 0.6851], ["O", 0.3508, 0.6593, 0.9583], ["Tm", 0.8969, 0.4866, 0.8702], ["O", 0.0166, 0.1242, 0.8413], ["O", 0.9981, 0.0095, 0.959], ["O", 0.8251, 0.665, 0.9585], ["Tm", 0.3202, 0.9967, 0.9369]]}, "definitions": "The barrier for holes is the channel's valence edge less the insulator's, and that for electrons is the insulator's conduction edge less the channel's. By our own rule, the glass's valence edge passes over one filled level for every 20 anions, which in oxides usually puts it 0.2 to 0.7 eV under the highest, and with nitrogen can put it further. Its conduction edge passes over up to as many empty levels that are spread over fewer than ten atoms.", "run_times": ["r²SCAN and HSE06 on the channel's crystal in our DFT code (4 atoms): 11 s on 16 vCPUs (Intel Xeon).", "melt, quench and vibrations of the glass with PET-MAD, 6 runs (100 atoms): 1,256 to 1,985 s each on 4 vCPUs (AMD EPYC, Intel Xeon).", "r²SCAN relaxation of the glass in our DFT code, 6 runs (100 atoms): 142 to 377 s each on 16 vCPUs (Intel Xeon).", "levels of the glass in our DFT code, once with HSE06 and twice with dielectric-dependent PBE0, 6 runs (100 atoms): 324 to 745 s each on 16 vCPUs (Intel Xeon).", "melt and quench of the insulator on the channel with PET-MAD, 10 runs (277 atoms): 905 to 1,553 s each on 16 vCPUs (AMD EPYC, Intel Xeon).", "r²SCAN relaxation of the stack in our DFT code, 10 runs (367 atoms): 356 to 975 s each on 16 vCPUs (Intel Xeon)."]}